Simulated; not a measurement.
{"formula": "CaH2P4O12", "space_group": "P2_1/c", "property": "refractive index and optical absorption", "method": {"name": "r²SCAN by independent particles, moved to HSE06's gap, without excitons, local fields, phonons or spin–orbit coupling", "program": "dft", "known_error": "In our tests on 54 crystals with direct gaps over 1.2 eV, it missed the refractive index measured below the gap by 3% on average, while Abbe numbers were about a quarter too high, and absorption near the edge was often only half the measured."}, "notes": ["The onsets share the error of HSE06's gap. In our tests on 19 crystals other than halides to which it gave over 6 eV, HSE06 missed the measured gap, mostly an edge of absorption, by 0.65 eV on average, and was usually too narrow.", "The remaining notes are on the crystal's structure and ground state.", "The gap in r²SCAN is typically 20 to 30% too narrow, by our tests."], "structure": {"cell": {"a": 5.71, "b": 9.687, "c": 8.859, "beta": 92.49}, "sites": [["Ca", "2a", 0, 0, 0], ["H", "4e", 0.1937, 0.0434, 0.331], ["P", "4e", 0.288, 0.7126, 0.8022], ["P", "4e", 0.3862, 0.2222, 0.4382], ["O", "4e", 0.1385, 0.6931, 0.3858], ["O", "4e", 0.1776, 0.1286, 0.396], ["O", "4e", 0.1883, 0.5859, 0.7274], ["O", "4e", 0.3276, 0.1314, 0.9565], ["O", "4e", 0.4217, 0.6949, 0.1824], ["O", "4e", 0.4998, 0.6549, 0.9121]], "relaxed_in": "r²SCAN", "starting_structure": "a measured one from the Crystallography Open Database"}, "values": {"refractive_index_at_long_wavelengths": 1.53, "electronic_permittivity": 2.34, "refractive_index_at_589_nm": 1.54, "refractive_index_at_589_nm_by_polarisation": {"at 38° from a": 1.52, "at 35° from c": 1.53, "along b": 1.57}, "birefringence_at_long_wavelengths": 0.046, "birefringence_at_589_nm": 0.047, "abbe_number": 84, "onset_of_direct_absorption_at_1_per_μm_eV": 8.42, "onset_above_band_gap_eV": 0.64, "onset_of_direct_absorption_at_10_per_μm_eV": 9.71, "direct_absorption_at_589_nm_per_μm": 0, "efficiency_of_an_ideal_solar_cell_0.5_μm_thick_by_direct_absorption_percent": 0.0}, "ground_state": {"method": "r²SCAN", "program": "dft", "energy_above_hull_meV_per_atom": 0, "magnetic_order": "none"}, "notes_on_the_results": {"notes": ["Every transition is moved up by 1.18 eV, which makes the least direct gap 7.78 eV, as in HSE06. That is also its band gap.", "The transition across r²SCAN's least direct gap, at Γ, is forbidden or nearly so: its Kane energy 2|p|²/m is under 0.01 eV. The first transition at that point whose mean Kane energy is 1 eV or more lies 1.41 eV higher.", "Direct absorption that is under 1 per μm, but can still matter in a thick piece, begins at the least direct gap of 7.78 eV.", "Some polarisation reaches 1 per μm at 8.26 eV, and at 8.64 eV all of them do, a spread of 0.38 eV. The first polarisation lies at 20° from c and the last along b, 90° apart.", "Up to 15 eV, the mean ε₂, smoothed, has a peak of 3.2 at 11.5 eV."]}, "run_times": {"this_property": ["HSE06 single point with band energies (38 atoms, 12 k-points, bands at 6 k-points): 39 s on 16 vCPUs (AMD EPYC).", "r²SCAN single point with independent-particle optics, 2 runs (38 atoms, 45 k-points): 28 s (1 k-point for the optics, 91 empty bands) and 4.1 min (132 empty bands) on 16 vCPUs (AMD EPYC).", "Together these used 84 vCPU-minutes."]}}